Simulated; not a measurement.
{"formula": "Ca2MgPt3Si4", "space_group": "P-4m2", "property": "orbital make-up of the electronic states", "method": {"name": "r²SCAN, with Löwdin's projections of the states", "program": "our DFT code", "known_error": "In our tests on 61 crystals, our DFT code and VASP agreed within 0.05 eV on a centre and 1 point on a share nine times in ten, but another choice of orbitals often changes a share by 10 to 60% of itself, and typically moves a centre by 0.1 eV, or by 0.3 for an early metal's d and 0.7 for a metal's p."}, "notes": ["Our DFT code projects the states on free atoms' orbitals, made orthogonal by Löwdin's method, and our own script averages over energy, so counts and shares are approximate.", "A shell's centre is the mean energy of the middle 80% of its filled states, over all its element's atoms, and its marks are the means around their 10% and 90% points. Its count includes its share of the bonds, so a formally empty shell has one too.", "Energies are from the Fermi level, and states are counted down to −12 eV, or −17 for Si 3p. A shell may have gaps between its marks, so its centre is a mean and needn't be a level. Weight in a distant band can pull a mark far out, and the centre too.", "Densities of states are of both spins, and are converged to about 5%, except beside narrow peaks and in dips. Those at the Fermi level are averaged over about 0.1 eV, so beside a steep edge they take in its tail.", "The rest of the states lies in shells that aren't named, such as most elements' outer s, or in no orbital, as between the atoms. Most metals' empty p shells aren't projected on, so their neighbours' counts and shares take in part of that weight.", "The empty d shell of Ca is projected on for the shares, and not for the counts.", "The d shell of Ca is wide enough to take in part of the neighbours' states, so its weight at the Fermi level can be too high.", "These states are calculated without spin–orbit coupling, which would split Pt 5d."], "values": {"filled_shells": {"Pt 5d": {"electrons_per_atom": 9.1, "centre_eV": -4.27, "lower_mark_eV": -6.3, "upper_mark_eV": -2.1}, "Si 3p": {"electrons_per_atom": 3.3, "centre_eV": -3.44, "lower_mark_eV": -6.9, "upper_mark_eV": -0.5}}, "states_at_the_fermi_level_per_eV_per_atom": 0.39, "mean_states_per_eV_per_atom_in_ranges_from_the_fermi_level": {"−1.5 to 0 eV": 0.47, "−0.3 to 0 eV": 0.42, "0 to 0.3 eV": 0.38, "0 to 1.5 eV": 0.28}, "shares_at_the_fermi_level_percent": {"Si 3p": 47, "Pt 5d": 21, "Ca 3d": 16, "the rest": 16}, "states_at_the_fermi_level_per_eV_per_atom_of_its_element": {"Ca 3d": 0.32, "Pt 5d": 0.27, "Si 3p": 0.46}}, "structure": {"cell": {"a": 4.172, "c": 10.303}, "sites": [["Ca", "2g", 0, 0.5, 0.2557], ["Mg", "1a", 0, 0, 0], ["Pt", "1b", 0.5, 0.5, 0], ["Pt", "2g", 0, 0.5, 0.6199], ["Si", "1c", 0.5, 0.5, 0.5], ["Si", "1d", 0, 0, 0.5], ["Si", "2g", 0, 0.5, 0.8529]], "relaxed_in": "r²SCAN", "starting_structure": "a calculated one from the Alexandria database"}, "ground_state": {"method": "r²SCAN", "program": "our DFT code", "energy_above_hull_meV_per_atom": 41, "magnetic_order": "none"}, "notes_on_the_results": {"notes": ["Within 1.5 eV of the Fermi level the density of states, per eV and atom and averaged over about 0.1 eV, is highest (0.53) at −0.65 eV. Within 1.5 eV of the Fermi level it is lowest (0.22) at +1.40 eV."]}, "run_times": {"this_property": ["Our DFT code, r²SCAN single point with density of states, 2 runs (10 atoms, 324 k-points, 1,792-point k-mesh for the density of states): 23 to 25 s each on 16 vCPUs (AMD EPYC).", "Of these, the runs added for the analysis of the shells (methods run: r²SCAN) used 6.1 vCPU-minutes.", "Of these, the runs added for the analysis of the Fermi level (methods run: r²SCAN) used 6.7 vCPU-minutes.", "A calculation may also rest on runs that weren't added for it."]}}